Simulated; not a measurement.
{"formula": "YZn3", "space_group": "Cmcm", "property": "Bader charges", "method": {"name": "r²SCAN, with Bader's analysis of the density", "program": "our DFT code", "known_error": "In our tests on over 100 crystals, our DFT code's and VASP's mean charges of an element differed by 0.01 e in the median, and by about 0.3 e at most, in perchlorates, where our DFT code's match a calculation with all the electrons."}, "notes": ["Sites are numbered by element in the order of the structure's list, and are given only where an element's atoms differ by 0.05 e or more.", "A Bader charge is not an oxidation state: in a salt it's usually smaller, and in an alloy it also counts how the atoms share the space.", "Our own script averages the atoms' charges, and gives any maximum of the density on a bond between two like atoms of a non-metal or metalloid to those atoms.", "Electrons between the atoms, as in an electride, count as an atom's unless the density has a maximum there."], "structure": {"cell": {"a": 4.35, "b": 10.105, "c": 6.553}, "sites": [["Y", "4c", 0, 0.0913, 0.25], ["Zn", "4c", 0, 0.7958, 0.25], ["Zn", "8f", 0, 0.3774, 0.0593]], "relaxed_in": "r²SCAN", "starting_structure": "a calculated one from the Alexandria database"}, "values": {"mean_charges_e": {"Y": 1.62, "Zn": -0.54}, "charges_of_unlike_sites_e": {"Zn1": -0.62, "Zn2": -0.5}, "mean_basin_volumes_Å3": {"Y": 16.1, "Zn": 18.6}}, "ground_state": {"method": "r²SCAN", "program": "our DFT code", "energy_above_hull_meV_per_atom": 0, "magnetic_order": "none"}, "run_times": {"this_property": ["Our DFT code, r²SCAN single point with Bader charges (8 atoms, 600 k-points): 24 s on 4 vCPUs (AMD EPYC)."]}}